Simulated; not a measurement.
{"formula": "Ba2Al2O5", "space_group": "Imma", "property": "point defect", "of": {"defect": "Gd on Ba's site"}, "method": {"name": "r²SCAN supercell at one k-point, searched from several starting structures in PBEsol, corrected for its size, and set against HSE06's band edges, with the 4f electrons of Gd held in the core, as many as Gd³⁺ has", "program": "VASP 6.6.1, with our DFT code for the band edges and the permittivity, and pydefect 0.10.1 for the correction", "known_error": "This sort of defect wasn't checked systematically, but donors' levels deeper than 0.1 eV were 0.4 eV from measured ones on average, and anion vacancies' 0.6 eV; any level at which the 4f shell of Gd gains or loses an electron is missing, and so is any charge that needs one; formation energies were 0.5 eV off for Schottky and Frenkel pairs, nearly all in halides, and a like calculation of neutral oxygen vacancies was 0.8 eV off."}, "notes": ["Charges from +1 to −1 were calculated, in a supercell of 90 atoms whose images lie 11.7 Å apart. There, at one mean-value k-point, away from Γ, VASP relaxed eleven defect structures with PBEsol, and then, with r²SCAN, the best at each charge that the defect held. A relaxation stops, often at its first step in the second functional, once it is predicted to gain under 4 meV more in the first or 8 meV in the second, and that gain is counted. One that runs out of steps may have up to 50 meV left. The size correction (after Kumagai and Oba) uses a static permittivity of 20 to 25 by axis.", "The remaining notes are on the crystal's structure and ground state.", "The gap in r²SCAN is typically 20 to 30% too narrow, by our tests."], "caution": "Some of these results are doubtful; see the notes after them.", "values": {"stable_charges": null, "transition_levels": null, "formation_energy_with_fermi_level_at_valence_band_top_eV": null, "formation_energy_with_fermi_level_in_mid_gap_eV": null}, "structure": {"cell": {"a": 5.687, "b": 14.811, "c": 5.812}, "sites": [["Ba", "8h", 0, 0.1184, 0.5072], ["Al", "4a", 0, 0, 0], ["Al", "4e", 0, 0.25, 0.0748], ["O", "4c", 0.25, 0.25, 0.25], ["O", "8g", 0.25, 0.0063, 0.25], ["O", "8h", 0, 0.1399, 0.9576]], "relaxed_in": "r²SCAN", "starting_structure": "a guess, made by putting other elements into a known structure and scaling its cell"}, "ground_state": {"method": "r²SCAN", "program": "our DFT code", "energy_above_hull_meV_per_atom": 141, "magnetic_order": "none"}, "notes_on_the_results": {"notes": ["The perfect crystal gains by a distortion that a defect or a carrier set off in another calculation, so it is probably unstable at 0 K, and these numbers are for the undistorted form.", "The band edges are HSE06's, by our DFT code, 4.2 eV apart. Aligned by the mean electrostatic potential, HSE06's valence-band top lies 0.81 eV below r²SCAN's, and its conduction-band bottom 0.21 eV above r²SCAN's, whose gap is 3.14 eV with the supercell's settings. Unless it is said below, a deep level stays put while those edges move, so its depth changes by that edge's shift.", "The defect's levels aren't settled, since at a charge of +1, 0 and −1 the whole cell rearranged.", "These further numbers aren't settled. States at a charge of +1, 0 and −1 aren't counted, since the whole cell rearranged. If they are counted, then by r²SCAN's own states, at +1, 0 and −1, (+1/0) lies 0.11 eV below the conduction-band bottom, and (0/−1) lies 0.01 eV below the conduction-band bottom. The formation energy in mid-gap is then −4.08 eV, under the conditions of growth that favour the defect most.", "The remaining notes are on the crystal's structure and ground state.", "The crystal's relaxation began in space group Ima2 with 18 atoms in the primitive cell, and ended within 0.03 Å of the higher symmetry of space group Imma."]}, "run_times": {"this_property": ["Our DFT code, r²SCAN single point (18 atoms, 36 k-points): 5 s on 4 vCPUs (AMD EPYC).", "Our DFT code, HSE06 single point with band energies (18 atoms, 32 k-points, bands at 1 k-point): 53 s on 16 vCPUs (AMD EPYC).", "Our DFT code, r²SCAN single point with band energies (18 atoms, 75 k-points, bands at 4 k-points): 8 s on 4 vCPUs (AMD EPYC).", "Our DFT code, r²SCAN DFPT Γ-point phonons, permittivity and Born charges with their ground state (18 atoms, 36 k-points, further k-points of its own for the field's response): 25 s on 16 vCPUs (AMD EPYC).", "pydefect, finite-size charge corrections, 16 runs: 2 to 3 s each on 4 vCPUs, summing to 41 s.", "Its runs, timed or not, include those on the perfect crystal, and any on an element, but not those behind its hull of competing phases."]}}